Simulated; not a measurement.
{"formula": "KDySiS4", "space_group": "P2_1", "property": "refractive index and optical absorption", "method": {"name": "r²SCAN by independent particles, moved to HSE06's gap, without excitons, local fields, phonons or spin–orbit coupling", "program": "our DFT code", "known_error": "We have no test with 4f electrons held in the core, and in our tests on 54 other crystals with direct gaps over 1.2 eV, it missed the refractive index measured below the gap by 3% on average."}, "notes": ["The 4f electrons of Dy are held in the core, so every transition from or to them is missing, and the real crystal can absorb light below these onsets.", "The onsets share the error of HSE06's gap. In our tests on six semiconductors with 4f electrons in the core, HSE06's gap was narrower than the measured one, mostly an edge of absorption, by 0.35 eV on average and by up to 0.6.", "Coordinates of k are in the reciprocal axes of the conventional cell.", "The remaining notes are on the crystal's structure and ground state.", "Dy is calculated as trivalent, with its 4f electrons held in the core, so their moment and levels are left out. Its PAW file is pslibrary's, regenerated with an added f projector that was set by agreement with VASP.", "The gap in r²SCAN is usually too narrow, but the 4f levels that are left out, above all Pr's and Tb's, can really lie inside a wide gap, and make the real one narrower still."], "values": {"refractive_index_at_long_wavelengths": 2.13, "electronic_permittivity": 4.53, "refractive_index_at_589_nm": 2.2, "refractive_index_at_589_nm_by_polarisation": {"nearly perpendicular to the ab plane": 2.15, "along b": 2.2, "at 4° from a": 2.25}, "birefringence_at_long_wavelengths": 0.084, "birefringence_at_589_nm": 0.099, "abbe_number": 21, "onset_of_direct_absorption_at_1_per_μm_eV": 4.13, "onset_above_band_gap_eV": 0.25, "onset_of_direct_absorption_at_10_per_μm_eV": 4.56, "direct_absorption_at_589_nm_per_μm": 0, "efficiency_of_an_ideal_solar_cell_0.5_μm_thick_by_direct_absorption_percent": 0.0}, "structure": {"cell": {"a": 6.395, "b": 6.61, "c": 8.591, "beta": 107.43}, "sites": [["K", "2a", 0.2316, 0, 0.4351], ["Dy", "2a", 0.2708, 0.0213, 0.9501], ["Si", "2a", 0.2781, 0.4843, 0.1747], ["S", "2a", 0.079, 0.4297, 0.9322], ["S", "2a", 0.0808, 0.4852, 0.3305], ["S", "2a", 0.4755, 0.7492, 0.2013], ["S", "2a", 0.4807, 0.7524, 0.7789]], "relaxed_in": "r²SCAN", "starting_structure": "a guess, made by putting other elements into another crystal's structure, and relaxing or resizing it with learned potentials"}, "ground_state": {"method": "r²SCAN", "program": "our DFT code", "energy_above_hull_meV_per_atom": 0, "magnetic_order_without_4f_moments": "none"}, "notes_on_the_results": {"notes": ["Every transition is moved up by 0.64 eV, which makes the least direct gap 3.92 eV, as in HSE06. The band gap in HSE06 is 3.88 eV, and without phonons nothing is absorbed between the two.", "The transition across r²SCAN's least direct gap, at the zone-boundary point k = (0.5, 0, −0.5), is forbidden or nearly so: its Kane energy 2|p|²/m is under 0.01 eV. The first transition at that point whose mean Kane energy is 1 eV or more lies 1.00 eV higher.", "Some polarisation reaches 1 per μm at 4.00 eV, and at 4.15 eV all of them do, a spread of 0.15 eV. The first polarisation lies along b and the last along c, 90° apart. In between, the strongest absorption falls back to 1.0 per μm, at 4.08 eV.", "Up to 11 eV, the mean ε₂, smoothed by 0.1 eV, has peaks of 6.8 at 6.2 eV and 8.1 at 7.9 eV."]}, "run_times": {"this_property": ["Our DFT code, HSE06 single point with band energies (14 atoms, 18 k-points, bands at 8 k-points): 3.1 min on 16 vCPUs (Intel Xeon).", "Our DFT code, r²SCAN single point with independent-particle optics (14 atoms, 54 k-points, 122 bands, k·p interpolation between the k-points): 93 s on 4 vCPUs (Intel Xeon).", "Our DFT code, r²SCAN single point with independent-particle optics (14 atoms, 54 k-points, 1 k-point for the optics, 39 empty bands): 58 s on 4 vCPUs (Intel Xeon).", "Together these used 60 vCPU-minutes."]}}